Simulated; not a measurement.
{"formula": "MgAu4Zn5", "space_group": "C2/m", "property": "electric field gradients and quadrupole couplings", "method": {"name": "r²SCAN", "program": "dft", "known_error": "These runs use's own PAW data, which differ from the ground state's."}, "notes": ["The gradients are for atoms at rest. Vzz is the tensor's principal value of largest size. A coupling is the size of eQVzz/h, for the isotope's tabulated quadrupole moment Q (Stone, IAEA, INDC(NDS)-0833, 2021). A site's number counts its element's sites in the structure's order.", "Spin–orbit coupling is left out, which can move the gradients at and beside Au. In our tests it moved some heavy elements' by next to nothing, and Bi's in Bi₂Se₃ by over half."], "caution": "Some of these results are doubtful; see the notes after them.", "structure": {"cell": {"a": 13.349, "b": 4.42, "c": 5.583, "beta": 104.25}, "sites": [["Mg", "2a", 0, 0, 0], ["Au", "4i", 0.2035, 0, 0.3304], ["Au", "4i", 0.4043, 0, 0.1926], ["Zn", "2c", 0, 0, 0.5], ["Zn", "4i", 0.2124, 0, 0.8413], ["Zn", "4i", 0.3983, 0, 0.6747]], "relaxed_in": "r²SCAN", "starting_structure": "a calculated one from the Alexandria database"}, "values": {"sites": {"Mg": {"Vzz_1e21_V_per_m2": -0.43, "asymmetry": 0.22, "isotope": "25Mg", "quadrupole_coupling_size_MHz": 2.06, "highest_NQR_line_MHz": 0.612}, "Au1": {"Vzz_1e21_V_per_m2": 6.67, "asymmetry": 0.28, "Vzz_axis": "towards a neighbouring Zn", "isotope": "197Au", "quadrupole_coupling_size_MHz": 88.2, "highest_NQR_line_MHz": 44.7}, "Au2": {"Vzz_1e21_V_per_m2": 12.4, "asymmetry": 0.75, "Vzz_axis": "towards a neighbouring Zn", "isotope": "197Au", "quadrupole_coupling_size_MHz": 164, "highest_NQR_line_MHz": 89.6}, "Zn1": {"Vzz_1e21_V_per_m2": 2.08, "asymmetry": 0.38, "isotope": "67Zn", "quadrupole_coupling_size_MHz": 6.13, "highest_NQR_line_MHz": 1.79}, "Zn2": {"Vzz_1e21_V_per_m2": -1.97, "asymmetry": 0.74, "isotope": "67Zn", "quadrupole_coupling_size_MHz": 5.8, "highest_NQR_line_MHz": 1.6}, "Zn3": {"Vzz_1e21_V_per_m2": 3.94, "asymmetry": 0.46, "isotope": "67Zn", "quadrupole_coupling_size_MHz": 11.6, "highest_NQR_line_MHz": 3.35}}}, "ground_state": {"method": "r²SCAN", "program": "dft", "energy_above_hull_meV_per_atom": 29, "magnetic_order": "none"}, "notes_on_the_results": {"notes": ["By Löwdin's projections in the DFT code, Au1's d orbitals hold 9.78 electrons, and dxy + dx²−y² − (dxz + dyz)/2 − dz² is −0.01, with z along the axis of Vzz; Au2's d orbitals hold 9.79 electrons, and dxy + dx²−y² − (dxz + dyz)/2 − dz² is −0.02, with z along the axis of Vzz. These counts move charge from anions to cations, so they compare only between sites with like neighbours, and to about 0.03 electron. A positive imbalance makes Vzz more positive, but uneven p orbitals, which aren't counted, often outweigh it.", "The gradient at Au1 and Au2 is less sure than the known error says. Those of linear gold(I) were 11 to 38% too small, and those of square-planar gold(III) up to 1.9 mm/s off, most of all where the measured one is near zero.", "At Mg, Zn1, Zn2 and Zn3, a coarser mesh of k-points may change the gradient by up to a quarter, or by 0.04 × 10²¹ V/m² where it is small."]}, "run_times": {"this_property": ["r²SCAN single point with electric field gradients (10 atoms, 2,700 k-points): 38 s on 16 vCPUs (Intel Xeon).", "r²SCAN single point with electric field gradients on a coarser k-mesh as a check (10 atoms, 1,280 k-points): 3.1 min on 4 vCPUs (Intel Xeon).", "r²SCAN single point (10 atoms, 588 k-points): 19 s on 16 vCPUs (AMD EPYC).", "Together these used 28 vCPU-minutes."]}}